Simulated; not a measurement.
{"case": "N in place of C at the interface of Ti₃SiC₂(0001) on 4H-SiC(0001)", "method": "The results below are calculated by density functional theory, and not measured. Each follows the name of its functional. The learned potential PET-MAD relaxed 81 starting structures. From its lowest and displacements of the best, r²SCAN in our DFT code (PAW, 500 eV, Gaussian smearing of 0.1 eV) relaxed 11 to 0.02 eV/Å on a shifted 4×4 k-mesh, and gave the listed sites' values on 8×8. The slab has a dipole correction. Its two ends are held, at the distance that PET-MAD's relaxation or else the clean cell gave, unless r²SCAN's stress across it was over 0.3 GPa and so reset that. HSE06, also in our DFT code, ran on the whole cell at r²SCAN's structures. Its value is its difference from r²SCAN on 5×5, added to r²SCAN's. Taking that on 4×4 instead moves the energies and shifts that are given by up to 0.02 eV. For 4 of HSE06's sites our DFT code warned that a state with a gap or unpaired electrons might lie lower, which wasn't pursued. Band edges are the bulk crystal's in the same functional, placed in the cell by the potential at its atoms. For the lower density, only each region's lowest site, and any undistorted rival of a distorted one, were relaxed again by r²SCAN in a wider cell, with spin where they had it and values on 3×3. The meshes leave a change of under about 0.03 eV between the densities unresolved. A site has spin only where a moment is given. Nothing has spin–orbit coupling.", "check_against_measurements": "Too few measurements were found to check this method on compounds: r²SCAN missed 5 measured shifts of the barrier, all but one by hydrogen at an unknown density, by 0.06 eV (root mean square), against 0.14 eV for guessing no change. At contacts on Si and Ge the same method failed its checks of both segregation energies and shifts. No measurement tested a segregation or partition energy at a contact on a compound, which site is lowest, the barriers themselves, or any value in HSE06 or at the lower density.", "numerical_checks": "In 24 cases at contacts, r²SCAN single points in VASP came within 0.08 eV of our DFT code's for one segregation energy each and any shift, and a finer k-mesh moved those by up to 0.04 eV. A longer search found no lower site for that energy but for a form of Se in Si that only a dense sheet can take. A slab thinner by a fifth moved four dopants' energies at one contact by up to 0.07 eV from the semiconductor's interior and 0.13 eV from the metal's.", "limits": "This is one ordered interface at 0 K, with one dopant atom in each cell. It has no steps, dislocations, vacancies, clusters or second phases, which can dominate a real sample, and nothing tests whether so much of the dopant would dissolve.", "interface": "Calculated figures here are r²SCAN's, unless another method is named. Ti₃SiC₂ (MAX phase, space group P6_3/mmc, with a = 3.07 and c = 17.68 Å before straining) is laid with its (0001) face on 4H-SiC(0001), and its [1 0 −1 0] direction along the semiconductor's [1 0 −1 0]. The semiconductor has r²SCAN's own lattice, and the contact is strained to fit it, by +0.3% both along that direction and across it. This orientation was picked because it fits a small cell, and needn't be the one in which a real film grows. The 4H-SiC ends in a plane of 4 Si. The next plane has 4 Ti, and the one over it 4 C. The bonds from the semiconductor to the contact, up to 1.2 times the sum of the covalent radii, are 12 Si–Ti of 2.72 Å and 4 C–Ti of 2.70 Å. The contact's interior is taken around its first Si plane, and so has only the Ti sites next to Si. The slab has 23 Å of the semiconductor under 16 Å of the contact. The contact's far face is held on the strained crystal's sites, and is covered by 4 hydrogen atoms, since it turned magnetic when bare. Hydrogen closes every bond of the semiconductor's far face. A thick or doped crystal would screen the semiconductor's polarisation, but this slab doesn't, so an electron's energy falls by 0.024 eV for each Å of depth. The learned potential PET-MAD searched over where the contact begins and how the two lie, and r²SCAN relaxed 3 of its lowest structures. The lowest of those was taken, with chemical potentials in the middle of their range. Short anneals with that potential then found no lower arrangement of the same atoms. The search may have missed a lower structure, and kept only abrupt ones, so any mixing or further reaction of the two crystals is left out. The structure wasn't compared with a measured one.", "definitions": "The segregation energy is that of the cell with N on the lowest site found at the interface, less that with it on the lowest found in one side's interior, both in place of C. It is negative where the dopant prefers the interface, which reaches from about 4.4 Å under the boundary to 4.1 Å over it. The boundary is the height at which 4H-SiC, below, meets Ti₃SiC₂. The energies in sites count from that lowest site at the interface. Every cell is neutral and has one dopant, so in an interior too the dopants form a sheet. Its carriers can pass to the other side, 1 to 2 nm away, so that reference isn't a bulk crystal's at a set Fermi level. The shift is the doped cell's barrier for electrons less the clean cell's, from the electrostatic potential at the deep atoms of each side, so that it includes any band bending in the first 1 to 2 nm. The barrier for holes changes by as much the other way. A barrier lies between the Fermi level and a band edge of bulk 4H-SiC, and is negative where the Fermi level is in that band. It wasn't tried in place of Si or Ti or as an interstitial, where it may lie lower.", "warnings": ["Some of these results are doubtful; see the notes after them."], "dopant_density_in_1e14_per_cm2": 3.05, "segregation_energy_eV": {"from the interior of 4H-SiC": {"r2SCAN": -2.07, "HSE06": -1.99}, "from the interior of Ti₃SiC₂": {"r2SCAN": -0.06, "HSE06": -0.07}}, "electron_barrier_shift_eV": {"r2SCAN": -0.15, "HSE06": -0.16}, "lowest_site_at_the_interface": {"relaxed_in": "r2SCAN", "place": "the second atomic layer of Ti₃SiC₂", "sort": "in place of C", "height_over_the_boundary_A": 2.2, "neighbours": "6 Ti at 2.10 to 2.16 Å", "replaces_atom": 89}, "partition_energy_eV": {"inside Ti₃SiC₂ less inside 4H-SiC": {"r2SCAN": -2.01, "HSE06": -1.92}}, "barriers_eV": {"r2SCAN": {"clean": {"for electrons": 1.03, "for holes": 1.57}, "doped": {"for electrons": 0.88, "for holes": 1.72}}, "HSE06": {"clean": {"for electrons": 1.17, "for holes": 1.96}, "doped": {"for electrons": 1.01, "for holes": 2.12}}}, "at_a_lower_density_in_r2SCAN": {"dopant_density_in_1e14_per_cm2": 0.76, "segregation_energy_eV": {"from the interior of 4H-SiC": -1.92, "from the interior of Ti₃SiC₂": -0.06}, "electron_barrier_shift_eV": -0.05, "neighbours_at_the_interface": "6 Ti at 2.09 to 2.16 Å"}, "sites": [{"relaxed_in": "r2SCAN", "place": "the interior of 4H-SiC", "sort": "in place of C", "height_over_the_boundary_A": -14.3, "neighbours": "4 Si at 1.90 to 1.93 Å", "replaces_atom": 37, "counts_as_the_interface": false, "energy_eV": {"r2SCAN": 2.16}, "raises_the_upper_ends_levels_against_the_lowers_by_eV": {"r2SCAN": 0.73}}, {"relaxed_in": "r2SCAN", "place": "the interior of 4H-SiC", "sort": "in place of C", "height_over_the_boundary_A": -11.7, "neighbours": "4 Si at 1.89 to 1.93 Å", "replaces_atom": 39, "counts_as_the_interface": false, "energy_eV": {"r2SCAN": 2.07, "HSE06": 1.99}, "raises_the_upper_ends_levels_against_the_lowers_by_eV": {"r2SCAN": 0.72}}, {"relaxed_in": "r2SCAN", "place": "the sixth atomic layer of 4H-SiC", "sort": "in place of C", "height_over_the_boundary_A": -6.7, "neighbours": "4 Si at 1.88 to 1.94 Å", "replaces_atom": 43, "counts_as_the_interface": false, "energy_eV": {"r2SCAN": 1.88}, "raises_the_upper_ends_levels_against_the_lowers_by_eV": {"r2SCAN": 0.69}}, {"relaxed_in": "r2SCAN", "place": "the fourth atomic layer of 4H-SiC", "sort": "in place of C", "height_over_the_boundary_A": -4.2, "neighbours": "4 Si at 1.88 to 1.93 Å", "replaces_atom": 45, "counts_as_the_interface": true, "energy_eV": {"r2SCAN": 1.63, "HSE06": 1.54}, "electron_barrier_shift_eV": {"r2SCAN": -0.75, "HSE06": -0.9}}, {"relaxed_in": "r2SCAN", "place": "the second atomic layer of 4H-SiC", "sort": "in place of C", "height_over_the_boundary_A": -1.8, "neighbours": "4 Si at 1.80 to 1.94 Å", "replaces_atom": 47, "counts_as_the_interface": true, "energy_eV": {"r2SCAN": 1.2}, "electron_barrier_shift_eV": {"r2SCAN": -0.59}}, {"relaxed_in": "r2SCAN", "place": "the second atomic layer of Ti₃SiC₂", "sort": "in place of C", "height_over_the_boundary_A": 2.2, "neighbours": "6 Ti at 2.10 to 2.16 Å", "replaces_atom": 89, "counts_as_the_interface": true, "energy_eV": {"r2SCAN": 0.0, "HSE06": 0.0}, "electron_barrier_shift_eV": {"r2SCAN": -0.15, "HSE06": -0.16}}, {"relaxed_in": "r2SCAN", "place": "the interior of Ti₃SiC₂", "sort": "in place of C", "height_over_the_boundary_A": 11.0, "neighbours": "6 Ti at 2.09 to 2.18 Å", "replaces_atom": 107, "counts_as_the_interface": false, "energy_eV": {"r2SCAN": 0.06, "HSE06": 0.07}}], "change_in_an_electrons_potential_energy": {"about": "In r²SCAN, with the dopant on that lowest site: the median over the other atoms in slices of 4 Å, against the deep atoms of 4H-SiC.", "height_over_the_boundary_A": [-24, -22, -18, -14, -10, -6, -2, 2, 6, 10, 13, 17], "eV": [0.0, 0.0, 0.0, 0.0, 0.0, 0.01, 0.01, -0.14, 0.08, 0.16, 0.15, 0.13]}, "structures": {"about": "Cartesian positions in Å, both relaxed in r²SCAN. The doped one has the lowest site at the interface, and began from PET-MAD's relaxed structure. Atoms count from 1.", "cell": [[6.1552, 0.0, 0.0], [-3.0776, 5.3306, 0.0], [0.0, 0.0, 56.535]], "boundary_z": 31.9, "held_atoms": [1, 2, 9, 10, 17, 18, 25, 26, 33, 34, 35, 36, 109, 110, 116, 117, 123, 124, 130, 131, 133, 134, 135, 136], "clean": ["C -0.002 3.566 7.616", "Si 1.537 4.454 8.207", "C 1.536 4.454 10.091", "Si -0.002 0.012 10.726", "C -0.003 0.012 12.617", "Si 1.536 4.454 13.245", "C 1.536 4.454 15.129", "Si -0.003 3.566 15.763", "C 1.537 0.900 7.616", "Si 3.075 1.789 8.207", "C 3.075 1.789 10.091", "Si -1.541 2.677 10.726", "C -1.541 2.677 12.617", "Si 3.075 1.789 13.245", "C 3.075 1.789 15.129", "Si 1.536 0.900 15.763", "C 3.075 3.566 7.616", "Si -1.541 4.454 8.207", "C -1.541 4.454 10.091", "Si 3.075 0.012 10.726", "C 3.075 0.012 12.617", "Si -1.541 4.454 13.245", "C -1.541 4.454 15.129", "Si 3.075 3.565 15.763", "C 4.614 0.900 7.616", "Si -0.002 1.789 8.207", "C -0.002 1.789 10.091", "Si 1.536 2.677 10.726", "C 1.536 2.677 12.617", "Si -0.003 1.789 13.245", "C -0.003 1.789 15.129", "Si 4.614 0.900 15.763", "H -0.002 3.566 6.517", "H 1.537 0.900 6.517", "H 3.075 3.566 6.517", "H 4.614 0.900 6.517", "C -0.003 3.565 17.654", "Si 1.536 4.454 18.282", "C 1.536 4.454 20.166", "Si -0.003 0.011 20.800", "C -0.002 0.011 22.691", "Si 1.537 4.453 23.319", "C 1.537 4.453 25.203", "Si -0.002 3.565 25.838", "C -0.001 3.564 27.730", "Si 1.538 4.453 28.356", "C 1.538 4.452 30.233", "Si 0.000 0.010 30.877", "C 1.536 0.900 17.654", "Si 3.075 1.788 18.282", "C 3.075 1.788 20.166", "Si -1.541 2.677 20.800", "C -1.541 2.676 22.691", "Si 3.075 1.788 23.319", "C 3.076 1.788 25.203", "Si 1.537 0.899 25.838", "C 1.538 0.899 27.730", "Si 3.077 1.787 28.355", "C 3.077 1.787 30.232", "Si -1.539 2.675 30.877", "C 3.075 3.565 17.654", "Si -1.542 4.454 18.281", "C -1.541 4.454 20.166", "Si 3.075 0.011 20.800", "C 3.075 0.011 22.691", "Si -1.541 4.453 23.319", "C -1.541 4.453 25.203", "Si 3.076 3.565 25.838", "C 3.076 3.564 27.730", "Si -1.540 4.453 28.356", "C -1.539 4.452 30.233", "Si 3.077 0.010 30.877", "C 4.614 0.900 17.654", "Si -0.003 1.788 18.282", "C -0.003 1.788 20.166", "Si 1.536 2.677 20.801", "C 1.536 2.676 22.691", "Si -0.002 1.788 23.319", "C -0.002 1.788 25.203", "Si 4.615 0.899 25.838", "C 4.615 0.899 27.730", "Si -0.001 1.787 28.355", "C 0.000 1.787 30.232", "Si 1.538 2.675 30.877", "Ti 0.002 0.009 35.308", "Ti 3.081 3.563 37.697", "Ti -1.539 4.452 32.931", "C -1.536 4.451 36.610", "C 3.080 3.563 34.055", "Ti -1.537 2.675 35.308", "Ti 4.619 0.898 37.697", "Ti 0.000 1.787 32.931", "C 0.003 1.786 36.610", "C 4.619 0.898 34.055", "Ti 3.080 0.009 35.308", "Ti 0.003 3.563 37.697", "Ti 1.539 4.452 32.931", "C 1.542 4.451 36.610", "C 0.002 3.563 34.055", "Ti 1.541 2.675 35.308", "Ti 1.542 0.898 37.697", "Ti 3.078 1.787 32.931", "C 3.080 1.786 36.610", "C 1.541 0.898 34.055", "Ti 3.086 3.561 41.746", "Si 0.005 0.009 39.733", "C -1.529 4.449 42.856", "Ti 0.011 0.006 44.130", "Ti -1.525 4.447 46.520", "Si 0.014 0.005 48.549", "C 3.089 3.560 45.419", "Ti 4.625 0.896 41.746", "Si -1.534 2.674 39.733", "C 0.010 1.784 42.856", "Ti -1.528 2.672 44.130", "Ti 0.014 1.782 46.520", "Si -1.525 2.670 48.549", "C 4.628 0.894 45.419", "Ti 0.008 3.561 41.746", "Si 3.082 0.009 39.733", "C 1.548 4.449 42.856", "Ti 3.088 0.006 44.130", "Ti 1.553 4.447 46.520", "Si 3.092 0.005 48.549", "C 0.011 3.560 45.419", "Ti 1.547 0.896 41.746", "Si 1.544 2.674 39.733", "C 3.087 1.784 42.856", "Ti 1.550 2.672 44.130", "Ti 3.092 1.782 46.520", "Si 1.553 2.670 48.549", "C 1.550 0.894 45.419", "H 0.014 0.005 50.035", "H -1.525 2.670 50.035", "H 3.092 0.005 50.035", "H 1.552 2.670 50.035"], "doped": ["C -0.002 3.566 7.635", "Si 1.537 4.454 8.226", "C 1.537 4.454 10.110", "Si -0.002 0.012 10.745", "C -0.002 0.011 12.636", "Si 1.537 4.453 13.264", "C 1.537 4.453 15.149", "Si -0.001 3.564 15.783", "C 1.537 0.900 7.635", "Si 3.075 1.789 8.225", "C 3.076 1.789 10.110", "Si -1.541 2.677 10.745", "C -1.541 2.676 12.636", "Si 3.076 1.788 13.264", "C 3.076 1.788 15.149", "Si 1.537 0.899 15.783", "C 3.075 3.566 7.635", "Si -1.541 4.454 8.225", "C -1.541 4.454 10.110", "Si 3.076 0.012 10.745", "C 3.076 0.011 12.636", "Si -1.541 4.453 13.264", "C -1.540 4.453 15.149", "Si 3.076 3.564 15.783", "C 4.614 0.900 7.635", "Si -0.002 1.789 8.225", "C -0.002 1.789 10.110", "Si 1.537 2.677 10.745", "C 1.537 2.676 12.636", "Si -0.002 1.788 13.264", "C -0.002 1.788 15.149", "Si 4.615 0.899 15.783", "H -0.002 3.566 6.535", "H 1.537 0.900 6.535", "H 3.075 3.566 6.535", "H 4.614 0.900 6.535", "C -0.001 3.564 17.675", "Si 1.538 4.452 18.302", "C 1.538 4.452 20.187", "Si -0.001 0.010 20.822", "C 0.000 0.010 22.713", "Si 1.539 4.452 23.341", "C 1.539 4.452 25.226", "Si 0.001 3.563 25.861", "C 0.001 3.562 27.753", "Si 1.540 4.452 28.377", "C 1.540 4.452 30.252", "Si 0.002 0.003 30.899", "C 1.538 0.899 17.675", "Si 3.076 1.787 18.302", "C 3.077 1.787 20.187", "Si -1.540 2.675 20.822", "C -1.539 2.675 22.713", "Si 3.077 1.787 23.341", "C 3.078 1.786 25.226", "Si 1.539 0.898 25.861", "C 1.539 0.898 27.753", "Si 3.079 1.786 28.377", "C 3.080 1.785 30.252", "Si -1.542 2.678 30.899", "C 3.076 3.564 17.675", "Si -1.540 4.452 18.302", "C -1.540 4.452 20.187", "Si 3.077 0.010 20.822", "C 3.077 0.010 22.713", "Si -1.539 4.452 23.341", "C -1.538 4.452 25.226", "Si 3.078 3.563 25.860", "C 3.079 3.563 27.752", "Si -1.537 4.452 28.377", "C -1.535 4.452 30.252", "Si 3.080 0.009 30.901", "C 4.615 0.899 17.675", "Si -0.001 1.787 18.302", "C -0.001 1.787 20.187", "Si 1.538 2.675 20.822", "C 1.539 2.675 22.713", "Si 0.000 1.787 23.340", "C 0.000 1.786 25.225", "Si 4.618 0.898 25.861", "C 4.619 0.898 27.753", "Si 0.001 1.786 28.384", "C 0.003 1.786 30.266", "Si 1.547 2.678 30.899", "Ti 0.004 0.009 35.307", "Ti 3.080 3.564 37.708", "Ti -1.542 4.447 32.945", "C -1.538 4.449 36.605", "N 3.082 3.563 34.079", "Ti -1.535 2.675 35.307", "Ti 4.620 0.899 37.700", "Ti 0.004 1.786 32.927", "C 0.005 1.786 36.603", "C 4.622 0.898 34.066", "Ti 3.082 0.009 35.309", "Ti 0.003 3.562 37.700", "Ti 1.551 4.446 32.945", "C 1.547 4.449 36.604", "C 0.004 3.561 34.066", "Ti 1.543 2.675 35.307", "Ti 1.541 0.899 37.700", "Ti 3.082 1.794 32.945", "C 3.082 1.790 36.605", "C 1.541 0.898 34.066", "Ti 3.087 3.561 41.746", "Si 0.005 0.011 39.731", "C -1.528 4.449 42.857", "Ti 0.011 0.006 44.130", "Ti -1.525 4.447 46.520", "Si 0.014 0.005 48.549", "C 3.090 3.560 45.420", "Ti 4.626 0.895 41.747", "Si -1.531 2.673 39.731", "C 0.011 1.784 42.858", "Ti -1.527 2.672 44.130", "Ti 0.014 1.782 46.520", "Si -1.525 2.670 48.549", "C 4.629 0.894 45.420", "Ti 0.010 3.561 41.747", "Si 3.086 0.007 39.730", "C 1.550 4.449 42.858", "Ti 3.089 0.006 44.130", "Ti 1.553 4.447 46.520", "Si 3.092 0.005 48.549", "C 0.012 3.560 45.420", "Ti 1.548 0.896 41.748", "Si 1.542 2.673 39.731", "C 3.088 1.784 42.857", "Ti 1.550 2.672 44.130", "Ti 3.092 1.782 46.520", "Si 1.553 2.670 48.549", "C 1.551 0.895 45.420", "H 0.014 0.005 50.035", "H -1.525 2.670 50.035", "H 3.092 0.005 50.035", "H 1.552 2.670 50.035"]}, "notes_on_the_results": {"warnings": ["The clean cell has a built-in field, so its band edges are followed to the boundary, and in r²SCAN its barriers change by 0.02 eV for each Å by which that is placed differently.", "In r²SCAN a site about halfway to the interior of 4H-SiC differs from the like site there by −0.19 eV, so that reference depends on its depth or its neighbours."]}, "run_times": ["r²SCAN relaxation in our DFT code, 15 runs (136 atoms): 79 to 333 s each on 16 vCPUs (AMD EPYC).", "search of the dopant's sites with the learned potential PET-MAD (136 atoms): 234 s on 16 vCPUs (AMD EPYC).", "r²SCAN single point in our DFT code, 22 runs (136 atoms): 86 to 544 s each on 16 vCPUs (AMD EPYC).", "HSE06 single point in our DFT code, 10 runs (136 atoms): 171 to 359 s each on 32 vCPUs (AMD EPYC).", "r²SCAN relaxation in our DFT code, 4 runs (544 atoms): 137 to 750 s each on 32 vCPUs (AMD EPYC).", "r²SCAN single point in our DFT code, 4 runs (544 atoms): 354 to 941 s each on 32 vCPUs (AMD EPYC).", "r²SCAN band edges of a bulk crystal in our DFT code, 2 runs (8 atoms): 7 s each on 16 vCPUs (AMD EPYC).", "HSE06 band edges of a bulk crystal in our DFT code (8 atoms): 13 s on 16 vCPUs (AMD EPYC)."]}